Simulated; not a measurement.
{"what": "One O atom of 25 eV hits fluorinated monoclinic HfO₂(-111), with 18.3 F per nm², along the normal, as an ion from a plasma would", "aimed_at": "a point 0.1 Å from the highest Hf atom", "series": "Other records change one of the energy, the projectile, the angle, the aim and the surface.", "method": "Born–Oppenheimer dynamics on r²SCAN forces from plane-wave PAW DFT in VASP, at a cutoff of 400 eV, with the PAW files F_GW_new, Hf_sv_GW and O_GW_new, the Γ point, Gaussian smearing of 0.08 eV and no dipole correction. Our script moved the atoms by velocity Verlet, with a varying time step. The slab was relaxed in r²SCAN, to forces of 0.04 eV/Å, and starts at rest, with no thermal or zero-point motion. The O arrives as a neutral atom with 25 eV far from the surface, and stands for an ion that has been neutralised on its way in. It starts spin-polarised, and the total spin is free to change. A lower spin is tried as it nears an atom, and is taken once it's the lower state, with the difference going into the projectile's motion. The atoms at the slab's back are on weak springs, with friction and a mass of at least 16 daltons, so that they take up the shock as a deep solid would. Atoms over 4.6 Å to the side of the first contact have a weaker friction, which takes up what would have spread sideways, unless the projectile has touched them or they're off their sites. Spin-polarised states are tried as atoms come loose. They're also tried every 70 steps while a bond is broken. Up to 32 more trials come every four steps while a recoil of B, C, N, O, S, Se, Mo or W that has been torn from its bonds has no moment, or has come back with a high spin (when a lower one is tried), and up to 20 of them every ten steps while a bond is broken and there's no spin. A torn recoil counts as loose. If a trial's state is lower, and the atom or group that gains the moment is loose, that gets the difference back as motion, having been pulled back by too high a state. Otherwise the difference is lost. Whatever comes clear of the slab is taken out of the cell, and its energy is corrected for the rest of its way by calculating it and the slab apart. The run ends 60 fs after the last atom had 1 eV or was on its way out, or at a limit of time or steps. It goes on for up to 510 fs after the hardest collision while a halogen, or a projectile heavier than He, is driven in and most of the energy is potential, since it may then rebound. If a bond has changed, an atom other than H is over 2 Å from its place, or the slab has gained or lost an atom, it's then relaxed with its back held, which is a sudden quench.", "surface": "The slab was cut from the bulk crystal, with 3 trilayers, of which the lowest is held. Some of the top layer's O were each exchanged for two F, at places that were sought with the learned potential PET-MAD and ranked in r²SCAN+rVV10. That layer is an oxyfluoride, with about a quarter of the F below the surface. Its back has the same ending, which is held too. The cell is Hf₃₆O₄₈F₄₈, over 131 Å², and 10.8 Å thick. Here only 45 atoms count as its back, and the rest are free.", "known_errors": "This is one trajectory, and no yield or mean. The first collision changes smoothly with the aim and the energy, but what leaves and what damage stays can change wholly with a shift of a few tenths of an Å, as a real surface's vibrations would bring. The surface is undamaged, where one under a plasma is soon disordered. The electrons stay in their ground state, so an ion's neutralisation energy and any heating of the electrons are left out. Along the part of its path that lies no more than 1 Å outside the slab, Lindhard and Scharff's formula puts the projectile's loss to them at 2.0 eV (8% of its energy), which is only a rough guide for so slow an atom, and ignores the slab's gap, which should lessen it. A real atom needs spin–orbit coupling to change its total spin, and so may well keep it through a collision in which this one loses it. The usual cells' sizes and frictions were tested with the learned potential NEP89 and a ZBL repulsion, on 780 impacts of Ar at 25 to 75 eV on 13 surfaces, against cells of about 800 to 1,500 atoms, which for the amorphous ones were wider but no deeper. The projectile's fate was the same in 97%, and the energy that it kept differed by a mean 0.4% of the impact's. Where either cell lost an atom off its top, both lost as many in about 70%. The counts of broken bonds differed by 28% of their mean. This sort of impact hasn't been checked against measurements.", "depths": "Depths count down from the host's top, which is the highest atom of its own elements in the slab at rest, outside any loose molecule, and are negative above that. Bonds are judged by distance.", "first_atoms_near_the_line_of_flight_in_r²SCAN": [{"atom": "F", "depth_Å": -1.78, "off_the_line_by_Å": 0.54, "bonded_to": "1 Hf", "its_shortest_bond_Å": 1.88, "Bader_charge_e": -0.63}, {"atom": "Hf", "depth_Å": 0.0, "off_the_line_by_Å": 0.1, "bonded_to": "3 O and 5 F", "its_shortest_bond_Å": 1.88, "Bader_charge_e": 2.75}, {"atom": "F", "depth_Å": 0.72, "off_the_line_by_Å": 1.97, "bonded_to": "3 Hf", "its_shortest_bond_Å": 2.18, "Bader_charge_e": -0.79}, {"atom": "O", "depth_Å": 1.71, "off_the_line_by_Å": 1.31, "bonded_to": "3 Hf", "its_shortest_bond_Å": 2.05, "Bader_charge_e": -1.29}], "the_hardest_collision": {"about": "The step with the greatest force on the projectile, before anything had left. Its potential energy counts from the slab at rest and the projectile far away, and is a single point in each method on r²SCAN's structures.", "fs": 13.2, "depth_Å": -2.5, "nearest_atom": "F", "distance_Å": 1.03, "r²SCAN_force_eV_per_Å": 49.8, "the_projectile's_kinetic_energy_eV": 12.92, "potential_energy_eV": {"r²SCAN": 9.51, "r²SCAN+rVV10": 9.43, "PBEsol": 8.48, "RPBE": 9.65}, "the_methods'_spread": "1.17 eV, which is 5% of the impact's energy"}, "afterwards": {"about": "The slab was relaxed in r²SCAN to forces of 0.07 eV/Å, which can leave a few tenths of an eV of strain. The lasting energy is that of this slab, and of each atom or group that was taken out, relaxed and at rest, over the untouched slab's and the free projectile's. The other methods' are single points on r²SCAN's structures.", "lasting_energy_eV (negative is downhill)": {"r²SCAN": 0.53, "r²SCAN+rVV10": 0.71, "PBEsol": 0.59, "RPBE": -0.29}, "methods_on_its_sign": "they disagree", "starting_places_with_no_like_atom_within_1_Å": "1 Hf and 1 F", "the_furthest_moves_of_over_1_Å": ["F from 0.24 0.48 1.78 to 1.55 3.21 0.94", "F from 1.47 3.19 0.96 to 2.29 6.05 0.60", "F from 2.32 6.15 0.64 to 4.29 7.62 1.32", "F from -3.17 -2.58 1.19 to -2.98 -1.34 2.94", "Hf from -3.02 -1.43 -0.29 to -3.16 -1.55 1.11"]}, "starting_structure": {"about": "36 atoms at and beneath the first contact, relaxed in r²SCAN. All places are in Cartesian Å, with x and y from the aim, and z from the host's top. The line of flight crosses x = y = 0 at z = 0.00.", "cell": [[11.87, 0.0, 0.0], [-4.945, 11.033, 0.0], [0.0, 0.0, 24.8]], "r²SCAN_gap_on_these_k-points_eV": 5.22, "atoms": ["F 0.24 0.48 1.78", "F 3.10 1.10 1.19", "F -3.17 -2.58 1.19", "F 1.47 3.19 0.96", "F 0.81 -4.17 0.96", "F -2.21 0.02 0.89", "F 1.66 -1.21 0.64", "F -3.94 2.47 0.64", "F -1.04 2.16 0.33", "Hf -0.10 -0.03 0.00", "O -0.93 -1.87 -0.09", "Hf -3.02 -1.43 -0.29", "Hf 3.25 2.25 -0.29", "Hf 0.15 3.62 -0.48", "Hf -0.51 -3.74 -0.48", "F 1.21 1.55 -0.72", "Hf 2.80 -1.57 -0.98", "Hf -2.80 2.10 -0.98", "F 1.49 -3.29 -1.08", "F -4.12 0.39 -1.08", "F 2.15 4.07 -1.09", "O 3.69 0.29 -1.21", "O -2.58 -3.39 -1.21", "O -1.92 3.96 -1.21", "O -1.66 0.37 -1.43", "O 1.05 -0.79 -1.71", "O 0.15 3.21 -2.42", "O -3.31 -1.43 -2.73", "O 2.96 2.24 -2.73", "O -2.52 2.19 -3.08", "O 3.09 -1.49 -3.08", "O -0.92 -1.66 -3.54", "Hf -2.02 0.13 -3.55", "Hf 1.03 -1.03 -3.77", "O -0.07 0.76 -3.78", "Hf 1.22 2.31 -3.97"]}, "run_times": ["r²SCAN relaxation in VASP (132 atoms): 1,731 s on 32 vCPUs (AMD EPYC).", "single points of a free atom or molecule in VASP, in several spin states (r²SCAN) (1 atoms): 85 s on 16 vCPUs (AMD EPYC).", "a leg of a r²SCAN trajectory in VASP, 9 runs (133 atoms): 6,763 to 9,681 s each on 32 vCPUs (AMD EPYC, Intel Xeon).", "r²SCAN relaxation in VASP, after an impact, 2 runs (132 atoms): 2,500 to 5,189 s each on 32 vCPUs (AMD EPYC).", "single points in VASP (r²SCAN, r²SCAN+rVV10, PBEsol, RPBE), 3 runs (132 to 133 atoms): 383 to 605 s each on 32 vCPUs (AMD EPYC, Intel Xeon).", "single points of a free atom or molecule in VASP, in several spin states (r²SCAN, r²SCAN+rVV10, PBEsol, RPBE) (1 atoms): 234 s on 16 vCPUs (AMD EPYC).", "r²SCAN single point in VASP, with Bader's charges by critic2 (132 atoms): 262 s on 32 vCPUs (AMD EPYC)."]}